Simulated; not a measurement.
{"formula": "NaLiPtF6", "space_group": "P-31c", "property": "electric field gradients and quadrupole couplings", "method": {"name": "r²SCAN", "program": "dft", "known_error": "In our tests on 74 crystals, 83 quadrupole couplings of various elements lay typically 10% from the measured ones, and within 25% four times in five, though small ones can be far off."}, "notes": ["The gradients are for atoms at rest. Vzz is the tensor's principal value of largest size. A coupling is the size of eQVzz/h, for the isotope's tabulated quadrupole moment Q (Stone, IAEA, INDC(NDS)-0833, 2021).", "Spin–orbit coupling is left out, which can move the gradients at and beside Pt. In our tests it moved some heavy elements' by next to nothing, and Bi's in Bi₂Se₃ by over half.", "The remaining notes are on the crystal's structure and ground state.", "In our tests on compounds of Rh, Ir, Pd, Pt or Au with oxygen or a halogen, the gap in r²SCAN was typically 30 to 50% narrower than HSE06's, which may itself be too wide.", "With spin–orbit coupling a gap in r²SCAN is usually too narrow, so it needn't be nearer the real one than the gap without."], "structure": {"cell": {"a": 5.401, "c": 8.665}, "sites": [["Na", "2c", "1/3", "2/3", 0.25], ["Li", "2b", 0, 0, 0], ["Pt", "2d", "2/3", "1/3", 0.25], ["F", "12i", 0.0396, 0.3605, 0.6249]], "relaxed_in": "r²SCAN", "starting_structure": "a calculated one from the Alexandria database"}, "values": {"sites": {"Na": {"Vzz_1e21_V_per_m2": 0.47, "asymmetry": 0.0, "Vzz_axis": "along c", "isotope": "23Na", "quadrupole_coupling_size_MHz": 1.19, "highest_NQR_line_MHz": 0.597}, "Li": {"Vzz_1e21_V_per_m2": 0.037, "asymmetry": 0.0, "isotope": "7Li", "quadrupole_coupling_size_MHz": 0.036, "highest_NQR_line_MHz": 0.018}, "Pt": {"Vzz_1e21_V_per_m2": null}, "F": {"Vzz_1e21_V_per_m2": 21.8, "asymmetry": 0.13}}}, "ground_state": {"method": "r²SCAN", "program": "dft", "energy_above_hull_meV_per_atom": 51, "magnetic_order": "none"}, "notes_on_the_results": {"notes": ["In 10²¹ V/m², Vzz comes out as −1.36 (asymmetry 0.00) at Pt. That isn't given as a value, since it's what is left of large parts that cancel, on which our codes have disagreed."]}, "run_times": {"this_property": ["r²SCAN single point with electric field gradients (18 atoms, 245 k-points): 15 s on 4 vCPUs (Intel Xeon)."]}}